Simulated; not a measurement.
{"formula": "PbCl2", "space_group": "Pnma", "property": "refractive index and optical absorption", "method": {"name": "r²SCAN with spin–orbit coupling, by independent particles, with the shift that would give HSE06's gap without the coupling, and without excitons, local fields or phonons", "program": "dft", "known_error": "In our tests it missed 15 measured gaps of compounds of Tl, Pb or Bi by 0.4 eV on average, mostly too low, and eight refractive indices were 4% too high."}, "notes": ["Each transition is smeared by 0.1 eV, which limits how well an onset is placed.", "In our tests on five halides of Tl or Pb, HSE06's gap with the coupling was 0.4 to 1.0 eV narrower than the measured one.", "The remaining notes are on the crystal's structure and ground state.", "Without spin–orbit coupling, the gap in r²SCAN+rVV10 of a halide of Tl or Pb is typically about 10% too narrow.", "With spin–orbit coupling a gap in r²SCAN+rVV10 is usually too narrow, so it needn't be nearer the real one than the gap without."], "caution": "The crystal's structure or ground state is in some doubt; see the notes after the results.", "values": {"refractive_index_at_long_wavelengths": 2.26, "electronic_permittivity": 5.09, "refractive_index_at_589_nm": 2.37, "refractive_index_at_589_nm_by_polarisation": {"along a": 2.34, "along b": 2.42, "along c": 2.34}, "birefringence_at_long_wavelengths": 0.067, "birefringence_at_589_nm": 0.079, "abbe_number": 15, "onset_of_direct_absorption_at_1_per_μm_eV": 3.55, "onset_above_band_gap_eV": 0.21, "onset_of_direct_absorption_at_10_per_μm_eV": 3.97, "direct_absorption_at_589_nm_per_μm": 0, "efficiency_of_an_ideal_solar_cell_0.5_μm_thick_by_direct_absorption_percent": 1.0}, "measured": ["Measured: electronic permittivity 4.5 (square of refractive index).", "Measured: refractive index 2.217 (293 K).", "Measured: refractive index 2.199 (cotunnite, at 589 nm).", "Measured: refractive index 2.2 (cotunnite, at 589 nm).", "Measured: refractive index 2.199 (298 K).", "Measured: refractive index 2.2172 (cotunnite, at 589 nm)."], "structure": {"cell": {"a": 7.715, "b": 4.138, "c": 9.826}, "sites": [["Pb", "4c", 0.1866, 0.25, 0.1578], ["Cl", "4c", 0.001, 0.25, 0.6883], ["Cl", "4c", 0.3331, 0.25, 0.4469]], "relaxed_in": "r²SCAN+rVV10", "starting_structure": "a calculated one from the Materials Project"}, "ground_state": {"method": "r²SCAN+rVV10", "program": "dft", "energy_above_hull_meV_per_atom": 16, "magnetic_order": "none"}, "notes_on_the_results": {"notes": ["Every transition is moved up by 0.49 eV, which without the coupling would make the least direct gap 4.13 eV, as in HSE06. The coupling narrows r²SCAN's least direct gap by 0.63 eV, to 3.01 eV, which the shift makes 3.50 eV. It narrows r²SCAN's band gap by 0.62 eV, and the same change turns the 3.97 eV in HSE06 into 3.35 eV.", "The polarisations' onsets lie close together: their spread, from where one reaches 1 per μm to where all do, is 0.07 eV.", "Up to 11 eV, the mean ε₂, smoothed by 0.1 eV, has peaks of 8.0 at 5.1 eV and 7.0 at 7.2 eV.", "Without the coupling, by the same functional and shift, absorption would reach 1 per μm at 4.24 eV, which is 0.27 eV above its band gap of 3.97 eV; the spread between polarisations would be 0.40 eV; the index at 589 nm would be 2.28; the Abbe number would be 19.6; a film's efficiency would be 0.0%.", "The remaining notes are on the crystal's structure and ground state.", "The crystal's relaxation began in space group P2_1/c with 24 atoms in the primitive cell, and ended within 0.03 Å of the higher symmetry of space group Pnma.", "The crystal lies 16 meV per atom above another structure of this formula, a measured one (COD 9009195) in space group Pnma too but with its atoms arranged differently."]}, "run_times": {"this_property": ["r²SCAN single point, 2 runs (12 atoms): 10 s (36 k-points) and 18 s (120 k-points) on 4 vCPUs (AMD EPYC).", "r²SCAN single point with band energies (12 atoms, 36 k-points, bands at 67 k-points): 9 s on 16 vCPUs (AMD EPYC).", "r²SCAN single point with band energies (12 atoms, 36 k-points, bands at 19 k-points): 15 s on 4 vCPUs (AMD EPYC).", "HSE06 single point with band energies (12 atoms, 20 k-points, bands at 7 k-points): 19 s on 16 vCPUs (AMD EPYC).", "r²SCAN+SOC single point with band energies (12 atoms, 36 k-points, with a search for the band edges over many further k-points): 13 s on 16 vCPUs (AMD EPYC).", "r²SCAN+SOC single point with independent-particle optics (12 atoms, 72 k-points, 1,944-point k-mesh for the optics, 226 bands): 7.2 min on 16 vCPUs (AMD EPYC).", "r²SCAN single point with independent-particle optics (12 atoms, 72 k-points, 1,944-point k-mesh for the optics, 113 bands): 43 s on 16 vCPUs (AMD EPYC).", "r²SCAN single point with independent-particle optics (12 atoms, 60 k-points, 30-point k-mesh for the optics, 113 bands, k·p interpolation between the k-points): 76 s on 4 vCPUs (AMD EPYC).", "Together these used 2.4 vCPU-hours."]}}